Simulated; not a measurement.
{"formula": "ZnSnO3", "space_group": "R-3", "property": "core-level shift in X-ray photoemission", "of": {"line": "Sn 3d", "reference": "white tin, in space group 141"}, "method": {"name": "r²SCAN without spin–orbit coupling, with a core electron taken out of one atom in a supercell of 80 atoms, and the valence electrons relaxed (ΔSCF). Our own script subtracts the reference crystal's result", "program": "VASP 6.6.1, with our DFT code and pydefect 0.10.1 for a charged supercell's images", "known_error": "In our tests on 16 lines of oxides with a gap, 11 shifts were 0.4 to 1.5 eV above the measured ones, by 1.1 on average, and the others, which were Ti's and those of the narrow-gap Bi₂O₂Se, were up to 0.8 below them."}, "notes": ["The hole leaves the supercell charged. The screening part includes a correction of +0.50 eV for its periodic images, with the electrons' permittivity of 4.1 to 4.4 that our DFT code gives in r²SCAN.", "Counted from the valence band's top, as the known error's measurements of such crystals are too, a shift tells as much of that top as of the atom's charge. Counted from the Fermi level, as most spectra are, the line would lie higher by up to that top's real distance from the conduction band. The top is r²SCAN's, whose error differs between kinds of state, so a small shift between two crystals with unlike tops may be the functional's.", "A positive shift is a higher binding energy than the reference's. The initial-state part is from the level's depth in the ground state, and the screening part is positive where the hole is screened less well than in the reference. Satellites, vibrations and surfaces are left out.", "The level's depth is from the crystal's own cell, and the screening part from two runs of the supercell with the same settings, with the hole and without. There the hole's atom is a species of its own, and the others may have softer PAW files.", "The reference was calculated at its measured structure.", "The remaining notes are on the crystal's structure and ground state.", "A real form can lie above another if it is made at high pressure or temperature. DFT can also misrank two forms, as r²SCAN puts rutile above anatase, and hcp Co above bcc.", "The gap of an oxide of Zn, Cd, In or tetravalent Sn in r²SCAN is often half the real one."], "caution": "The crystal's structure or ground state is in some doubt; see the notes after the results.", "structure": {"cell": {"a": 5.3, "c": 14.058}, "sites": [["Zn", "6c", 0, 0, 0.1351], ["Sn", "6c", 0, 0, 0.3503], ["O", "18f", 0.0074, 0.3061, 0.2519]], "relaxed_in": "r²SCAN", "starting_structure": "a calculated one from the Materials Project"}, "values": {"binding_energy_from_the_valence_band_top_eV": 484.37, "binding_energy_shift_eV": -0.53, "initial_state_part_eV": -2.28, "screening_part_eV": 1.75, "counted_from": "the valence band's top", "reference_counted_from": "the Fermi level"}, "ground_state": {"method": "r²SCAN", "program": "our DFT code", "energy_above_hull_meV_per_atom": 55, "magnetic_order": "none"}, "notes_on_the_results": {"notes": ["The remaining notes are on the crystal's structure and ground state.", "Another structure of this formula, one from the Materials Project in space group R3c, lies 23 meV per atom below the crystal."]}, "run_times": {"this_property": ["Our DFT code, r²SCAN DFPT permittivity and Born charges with their ground state (10 atoms, 196 k-points, further k-points of its own for the field's response): 27 s on 16 vCPUs (AMD EPYC).", "pydefect, image-charge correction: 2 s on 4 vCPUs (Intel Xeon).", "Its runs, timed or not, include those on its reference."]}}